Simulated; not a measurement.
{"formula": "MgRhOsO6", "space_group": "P4_2nm", "property": "band gap", "method": {"name": "HSE06, without phonons or spin–orbit coupling", "program": "dft", "known_error": "In our one test on a magnet of a 4d or 5d metal HSE06's gap was about 2 eV wider than the measured one, and in 44 magnetic insulators of 3d metals it missed by 0.7 eV on average."}, "notes": ["Whether the gap is direct is judged in the zone of the magnetic cell, which is twice as large as the crystal's primitive cell and folds its bands.", "HSE06 with spin–orbit coupling isn't set up here for magnets.", "Spin–orbit coupling, which is left out, may change this gap.", "An atomic sphere holds only a third to three quarters of a 4d or 5d ion's spin.", "The remaining notes are on the crystal's structure and ground state.", "The ground state's band edges weren't searched for again with spin–orbit coupling, so its gap with that may be too wide. The ground state's two gaps alone don't show whether spin–orbit coupling has inverted the bands.", "The magnetic orders were compared without spin–orbit coupling, which is strong on Os, and can change which is lowest.", "r²SCAN can choose the wrong magnetic order, or give one to a crystal that really has none."], "caution": "Some of these results are doubtful; see the notes after them.", "structure": {"cell": {"a": 4.573, "c": 9.106}, "sites": [["Mg", "2a", 0, 0, 0], ["Rh", "2a", 0, 0, 0.3293], ["Os", "2a", 0, 0, 0.6683], ["O", "4c", 0.1855, 0.1855, 0.5051], ["O", "4c", 0.1959, 0.1959, 0.8226], ["O", "4c", 0.2085, 0.2085, 0.1676]], "relaxed_in": "r²SCAN", "starting_structure": "a calculated one from the Alexandria database"}, "values": {"band_gap_eV": 0.79, "gap_type": "direct", "least_direct_gap_eV": 0.79, "band_gap_with_spin_orbit_eV": null, "sizes_of_the_largest_moments_within_atomic_spheres_μB": {"Os": 0.46}}, "ground_state": {"method": "r²SCAN", "program": "dft", "energy_above_hull_meV_per_atom": 6, "band_gap_eV": 0.18, "band_gap_with_spin_orbit_eV": 0.17, "magnetic_order": "antiferromagnetic"}, "notes_on_the_results": {"notes": ["HSE06 can hold up moments and open a false gap in a compound of a 4d or 5d metal that is really a metal, as many ruthenates and molybdates are."]}, "run_times": {"this_property": ["HSE06 single point with band energies, 3 runs (36 atoms, 30 k-points, bands at 7 k-points, spin-polarised): 2.5 to 3.3 min each on 32 vCPUs (Intel Xeon), summing to 8.6 min.", "PBEsol+U single point, 6 runs (36 atoms, 12 k-points, spin-polarised): 32 to 40 s each on 4 vCPUs (Intel Xeon), summing to 3.5 min.", "PBEsol+U search for the lowest filling of the orbitals (36 atoms, 12 k-points, spin-polarised, light settings): 1.8 min on 4 vCPUs (Intel Xeon).", "Together these used 4.9 vCPU-hours."]}}